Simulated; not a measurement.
{"formula": "SnO2", "space_group": "P4_2/mnm", "property": "the gap in a hybrid made for molecules, with unscreened exchange at long range", "method": {"name": "a long-range corrected hybrid, starting from the crystal as relaxed in r²SCAN", "program": "dft", "settings": {"hybrid": "LC-wPBE"}, "run_in": "LC-ωPBE", "as_run": ["The DFT code calculated the crystal as relaxed in r²SCAN, with no atom moved, in LC-ωPBE, which has no exact exchange at short range and 100% at long range, on PBE."], "in_general": "CAM-B3LYP (Yanai et al., 2004) and LC-ωPBE (Vydrov and Scuseria, 2006) lack a crystal's screening. Spin–orbit coupling and zero-point motion are left out. Allowing for those, in our tests CAM-B3LYP's gaps were 1 to 3 eV too wide in semiconductors and main-group oxides, and LC-ωPBE's 4 to 5, reaching 5 and 7 with partly filled d shells. CAM-B3LYP was within about 1 eV in alkali halides and alkaline-earth fluorides. The DFT code gives the levels and the moments. Our own scripts find the band edges, taking levels between the k-mesh's points from a like hybrid of shorter range."}, "notes": ["The DFT code calculated the crystal as relaxed in r²SCAN, with no atom moved, in LC-ωPBE, which has no exact exchange at short range and 100% at long range, on PBE."], "values": {"band_gap_by_LC-ωPBE_in_eV": 8.45}, "structure": {"cell": {"a": 4.76, "c": 3.201}, "sites": [["Sn", "2a", 0, 0, 0], ["O", "4f", 0.3059, 0.3059, 0]], "relaxed_in": "r²SCAN", "starting_structure": "a measured one from the Crystallography Open Database"}, "notes_on_the_results": {"notes": ["Band gap (LC-ωPBE): 8.45 eV, direct, at Γ. r²SCAN's own gap is 1.77 eV, and direct."]}, "run_times": {"this_calculation": ["LC-ωPBE single point (6 atoms, 175 k-points): 11 s on 16 vCPUs (Intel Xeon)."]}}